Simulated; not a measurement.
{"series": "A free film of a compound in the phase monoclinic (P2₁/c) with (100) faces, 4 layers of cations thick, at its crystal's own lattice, bare", "what_changes": "the compound", "about": "These values are gathered from the members' own records, and the series may have further members that aren't given here. A pair of members is compared in the methods that have both. The methods disagree on it if two put it in opposite orders, each by more than any stated margin, and it's otherwise too close to tell if one is within that margin. Signs are counted likewise. A percentage is null where the mean size is within the margin. Agreement between methods doesn't show that they're right.", "quantities": [{"quantity": "the mean surface energy of its two faces, in J/m²", "methods_and_checks": ["Single points, in VASP unless another code is named, on r²SCAN+rVV10 structures that the learned potential PET-MAD searched, at 0 K with static nuclei. One-shot HSE06 is HSE06's energy and levels on r²SCAN+rVV10's orbitals, without self-consistency. r²SCAN+rVV10's bare surface energies, as means over Wulff shapes, against 17 measured on oxides, nearly all by calorimetry on powders: 28% off on average (our mark is 25%), and 7 are too large in size; the changes between them are 79% off (mark 50%), and 37 of 49 go the right way. This missed our marks. The measurements disagree too: monoclinic ZrO2 has 3.45 J/m² by its heat of solution (Radha et al., 2009), and 1.93 by that of adsorbing water (Drazin and Castro, 2015). r²SCAN+rVV10's shifts of the outer atoms, against 18 from diffraction on TiO2, Al2O3, MgO and ZnO: 64% off on average (our mark is 40%), and 12 are too large in size; 16 of 18 have the right sign. This missed our marks. A search with twice the effort, from another seed, found a lower form, by over 0.02 J/m², in 0 of 40 bare films that keep their phase. The largest gain was 0.00 J/m², or 0% of their mean surface energy. The records give the forms so found, but a film with no such start may have missed as much."], "members": [{"member": "HfO2", "r²SCAN+rVV10": 2.192, "r²SCAN": 1.959, "PBEsol": 1.809, "LDA": 2.028, "one-shot HSE06": 1.821, "HSE06": 1.816}, {"member": "ZrO2", "r²SCAN+rVV10": 1.941, "r²SCAN": 1.724, "PBEsol": 1.59, "LDA": 1.811, "one-shot HSE06": 1.62, "HSE06": 1.618}, {"member": "Hf0.5Zr0.5O2", "r²SCAN+rVV10": 2.054, "r²SCAN": 1.829, "PBEsol": 1.69, "LDA": 1.91, "one-shot HSE06": 1.711, "HSE06": 1.708}], "agreement": {"margin": 0.02, "all methods": {"on_each_member's_sign": {"agree": 3, "disagree": 0}, "on_each_pair's_order": {"agree": 3, "disagree": 0}}, "r²SCAN against r²SCAN+rVV10": {"on_each_member's_sign": {"agree": 3, "disagree": 0}, "on_each_pair's_order": {"agree": 3, "disagree": 0}, "mean_difference": -0.225, "mean_absolute_difference_as_percent_of_the_mean_size": 10.9, "mean_absolute_difference_in_changes_between_members_as_percent_of_their_mean_size": 6.4}, "PBEsol against r²SCAN+rVV10": {"on_each_member's_sign": {"agree": 3, "disagree": 0}, "on_each_pair's_order": {"agree": 3, "disagree": 0}, "mean_difference": -0.366, "mean_absolute_difference_as_percent_of_the_mean_size": 17.7, "mean_absolute_difference_in_changes_between_members_as_percent_of_their_mean_size": 12.7}, "LDA against r²SCAN+rVV10": {"on_each_member's_sign": {"agree": 3, "disagree": 0}, "on_each_pair's_order": {"agree": 3, "disagree": 0}, "mean_difference": -0.146, "mean_absolute_difference_as_percent_of_the_mean_size": 7.1, "mean_absolute_difference_in_changes_between_members_as_percent_of_their_mean_size": 13.5}, "one-shot HSE06 against r²SCAN+rVV10": {"on_each_member's_sign": {"agree": 3, "disagree": 0}, "on_each_pair's_order": {"agree": 3, "disagree": 0}, "mean_difference": -0.345, "mean_absolute_difference_as_percent_of_the_mean_size": 16.7, "mean_absolute_difference_in_changes_between_members_as_percent_of_their_mean_size": 19.9}, "HSE06 against r²SCAN+rVV10": {"on_each_member's_sign": {"agree": 3, "disagree": 0}, "on_each_pair's_order": {"agree": 3, "disagree": 0}, "mean_difference": -0.348, "mean_absolute_difference_as_percent_of_the_mean_size": 16.9, "mean_absolute_difference_in_changes_between_members_as_percent_of_their_mean_size": 21.1}}}, {"quantity": "the film's energy over the compound's usual crystal, in meV per cation", "methods_and_checks": ["Single points, in VASP unless another code is named, on r²SCAN+rVV10 structures that the learned potential PET-MAD searched, at 0 K with static nuclei. One-shot HSE06 is HSE06's energy and levels on r²SCAN+rVV10's orbitals, without self-consistency. r²SCAN+rVV10's bare surface energies, as means over Wulff shapes, against 17 measured on oxides, nearly all by calorimetry on powders: 28% off on average (our mark is 25%), and 7 are too large in size; the changes between them are 79% off (mark 50%), and 37 of 49 go the right way. This missed our marks. The measurements disagree too: monoclinic ZrO2 has 3.45 J/m² by its heat of solution (Radha et al., 2009), and 1.93 by that of adsorbing water (Drazin and Castro, 2015). r²SCAN+rVV10's shifts of the outer atoms, against 18 from diffraction on TiO2, Al2O3, MgO and ZnO: 64% off on average (our mark is 40%), and 12 are too large in size; 16 of 18 have the right sign. This missed our marks. A search with twice the effort, from another seed, found a lower form, by over 0.02 J/m², in 0 of 40 bare films that keep their phase. The largest gain was 0.00 J/m², or 0% of their mean surface energy. The records give the forms so found, but a film with no such start may have missed as much."], "members": [{"member": "HfO2", "r²SCAN+rVV10": 930.7, "r²SCAN": 831.4, "PBEsol": 767.9, "LDA": 861.0, "one-shot HSE06": 772.8, "HSE06": 771.0}, {"member": "ZrO2", "r²SCAN+rVV10": 838.8, "r²SCAN": 745.0, "PBEsol": 687.2, "LDA": 782.6, "one-shot HSE06": 699.9, "HSE06": 699.0}, {"member": "Hf0.5Zr0.5O2", "r²SCAN+rVV10": 879.6, "r²SCAN": 783.2, "PBEsol": 723.8, "LDA": 818.0, "one-shot HSE06": 732.7, "HSE06": 731.3}], "agreement": {"margin": 3.0, "all methods": {"on_each_member's_sign": {"agree": 3, "disagree": 0}, "on_each_pair's_order": {"agree": 3, "disagree": 0}}, "r²SCAN against r²SCAN+rVV10": {"on_each_member's_sign": {"agree": 3, "disagree": 0}, "on_each_pair's_order": {"agree": 3, "disagree": 0}, "mean_difference": -96.5, "mean_absolute_difference_as_percent_of_the_mean_size": 10.9, "mean_absolute_difference_in_changes_between_members_as_percent_of_their_mean_size": 6.0}, "PBEsol against r²SCAN+rVV10": {"on_each_member's_sign": {"agree": 3, "disagree": 0}, "on_each_pair's_order": {"agree": 3, "disagree": 0}, "mean_difference": -157.0, "mean_absolute_difference_as_percent_of_the_mean_size": 17.7, "mean_absolute_difference_in_changes_between_members_as_percent_of_their_mean_size": 12.2}, "LDA against r²SCAN+rVV10": {"on_each_member's_sign": {"agree": 3, "disagree": 0}, "on_each_pair's_order": {"agree": 3, "disagree": 0}, "mean_difference": -62.5, "mean_absolute_difference_as_percent_of_the_mean_size": 7.1, "mean_absolute_difference_in_changes_between_members_as_percent_of_their_mean_size": 14.7}, "one-shot HSE06 against r²SCAN+rVV10": {"on_each_member's_sign": {"agree": 3, "disagree": 0}, "on_each_pair's_order": {"agree": 3, "disagree": 0}, "mean_difference": -148.0, "mean_absolute_difference_as_percent_of_the_mean_size": 16.7, "mean_absolute_difference_in_changes_between_members_as_percent_of_their_mean_size": 20.7}, "HSE06 against r²SCAN+rVV10": {"on_each_member's_sign": {"agree": 3, "disagree": 0}, "on_each_pair's_order": {"agree": 3, "disagree": 0}, "mean_difference": -149.0, "mean_absolute_difference_as_percent_of_the_mean_size": 16.9, "mean_absolute_difference_in_changes_between_members_as_percent_of_their_mean_size": 21.7}}}, {"quantity": "the film's gap, in eV", "methods_and_checks": ["Single points, in VASP unless another code is named, on r²SCAN+rVV10 structures that the learned potential PET-MAD searched, at 0 K with static nuclei. One-shot HSE06 is HSE06's energy and levels on r²SCAN+rVV10's orbitals, without self-consistency. The crystals' ionisation energies in HSE06, one-shot or self-consistent, against 9 from photoemission on oxides and GaN: 7% off on average (our mark is 10%), and 3 are too large in size; the changes between them are 71% off (mark 50%), and 24 of 27 go the right way. This missed our marks. A search with twice the effort, from another seed, found a lower form, by over 0.02 J/m², in 0 of 40 bare films that keep their phase. The largest gain was 0.00 J/m², or 0% of their mean surface energy. The records give the forms so found, but a film with no such start may have missed as much. One-shot gaps are wider than self-consistent ones by 10% in TiO2, 32% in CeO2, and within 5% of them in our other compounds that had both."], "members": [{"member": "HfO2", "r²SCAN+rVV10": 4.2, "one-shot HSE06": 5.38, "HSE06": 5.25}, {"member": "ZrO2", "r²SCAN+rVV10": 3.98, "one-shot HSE06": 5.15, "HSE06": 5.03}, {"member": "Hf0.5Zr0.5O2", "r²SCAN+rVV10": 4.02, "one-shot HSE06": 5.2, "HSE06": 5.07}], "agreement": {"margin": 0.05, "all methods": {"on_each_member's_sign": {"agree": 3, "disagree": 0}, "on_each_pair's_order": {"agree": 2, "disagree": 0, "too_close_to_tell": 1}}, "one-shot HSE06 against r²SCAN+rVV10": {"on_each_member's_sign": {"agree": 3, "disagree": 0}, "on_each_pair's_order": {"agree": 2, "disagree": 0, "too_close_to_tell": 1}, "mean_difference": 1.18, "mean_absolute_difference_as_percent_of_the_mean_size": 28.9, "mean_absolute_difference_in_changes_between_members_as_percent_of_their_mean_size": 4.5}, "HSE06 against r²SCAN+rVV10": {"on_each_member's_sign": {"agree": 3, "disagree": 0}, "on_each_pair's_order": {"agree": 2, "disagree": 0, "too_close_to_tell": 1}, "mean_difference": 1.05, "mean_absolute_difference_as_percent_of_the_mean_size": 25.8, "mean_absolute_difference_in_changes_between_members_as_percent_of_their_mean_size": 0.0}}}, {"quantity": "the crystal's ionisation energy through the film's faces, as their mean, in eV", "methods_and_checks": ["Single points, in VASP unless another code is named, on r²SCAN+rVV10 structures that the learned potential PET-MAD searched, at 0 K with static nuclei. One-shot HSE06 is HSE06's energy and levels on r²SCAN+rVV10's orbitals, without self-consistency. The crystals' ionisation energies in HSE06, one-shot or self-consistent, against 9 from photoemission on oxides and GaN: 7% off on average (our mark is 10%), and 3 are too large in size; the changes between them are 71% off (mark 50%), and 24 of 27 go the right way. This missed our marks. A search with twice the effort, from another seed, found a lower form, by over 0.02 J/m², in 0 of 40 bare films that keep their phase. The largest gain was 0.00 J/m², or 0% of their mean surface energy. The records give the forms so found, but a film with no such start may have missed as much. One-shot gaps are wider than self-consistent ones by 10% in TiO2, 32% in CeO2, and within 5% of them in our other compounds that had both."], "members": [{"member": "HfO2", "r²SCAN+rVV10": 7.94, "one-shot HSE06": 8.68, "HSE06": 8.69}, {"member": "ZrO2", "r²SCAN+rVV10": 7.78, "one-shot HSE06": 8.51, "HSE06": 8.52}, {"member": "Hf0.5Zr0.5O2", "r²SCAN+rVV10": 7.83, "one-shot HSE06": 8.57, "HSE06": 8.58}], "agreement": {"margin": 0.05, "all methods": {"on_each_member's_sign": {"agree": 3, "disagree": 0}, "on_each_pair's_order": {"agree": 2, "disagree": 0, "too_close_to_tell": 1}}, "one-shot HSE06 against r²SCAN+rVV10": {"on_each_member's_sign": {"agree": 3, "disagree": 0}, "on_each_pair's_order": {"agree": 2, "disagree": 0, "too_close_to_tell": 1}, "mean_difference": 0.737, "mean_absolute_difference_as_percent_of_the_mean_size": 9.4, "mean_absolute_difference_in_changes_between_members_as_percent_of_their_mean_size": 6.3}, "HSE06 against r²SCAN+rVV10": {"on_each_member's_sign": {"agree": 3, "disagree": 0}, "on_each_pair's_order": {"agree": 2, "disagree": 0, "too_close_to_tell": 1}, "mean_difference": 0.747, "mean_absolute_difference_as_percent_of_the_mean_size": 9.5, "mean_absolute_difference_in_changes_between_members_as_percent_of_their_mean_size": 6.3}}}, {"quantity": "the mean surface stress, in N/m", "methods_and_checks": ["Single points, in VASP unless another code is named, on r²SCAN+rVV10 structures that the learned potential PET-MAD searched, at 0 K with static nuclei. One-shot HSE06 is HSE06's energy and levels on r²SCAN+rVV10's orbitals, without self-consistency. It hasn't been checked against measurements. A search with twice the effort, from another seed, found a lower form, by over 0.02 J/m², in 0 of 40 bare films that keep their phase. The largest gain was 0.00 J/m², or 0% of their mean surface energy. The records give the forms so found, but a film with no such start may have missed as much."], "members": [{"member": "HfO2", "r²SCAN+rVV10": 0.19}, {"member": "ZrO2", "r²SCAN+rVV10": 0.0}, {"member": "Hf0.5Zr0.5O2", "r²SCAN+rVV10": 0.04}]}]}